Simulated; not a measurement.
{"formula": "Ca4Rh3", "space_group": "C2/c", "property": "electric field gradients and quadrupole couplings", "method": {"name": "r²SCAN", "program": "dft", "known_error": "In our tests on 74 crystals, 83 quadrupole couplings of various elements lay typically 10% from the measured ones, and within 25% four times in five, though small ones can be far off."}, "notes": ["The gradients are for atoms at rest. Vzz is the tensor's principal value of largest size. A coupling is the size of eQVzz/h, for the isotope's tabulated quadrupole moment Q (Stone, IAEA, INDC(NDS)-0833, 2021). A site's number counts its element's sites in the structure's order."], "caution": "Some of these results are doubtful; see the notes after them.", "values": {"sites": {"Ca1": {"Vzz_1e21_V_per_m2": 2.26, "asymmetry": 0.65, "Vzz_axis": "at 77° to its shortest bond (to Rh)", "isotope": "43Ca", "quadrupole_coupling_size_MHz": 2.23, "highest_NQR_line_MHz": 0.457}, "Ca2": {"Vzz_1e21_V_per_m2": -3.92, "asymmetry": 0.71, "Vzz_axis": "at 29° to its shortest bond (to Rh)", "isotope": "43Ca", "quadrupole_coupling_size_MHz": 3.87, "highest_NQR_line_MHz": 0.784}, "Rh1": {"Vzz_1e21_V_per_m2": -1.74, "asymmetry": 0.66}, "Rh2": {"Vzz_1e21_V_per_m2": 2.36, "asymmetry": 0.69}}}, "structure": {"cell": {"a": 9.163, "b": 6.955, "c": 11.012, "beta": 102.54}, "sites": [["Ca", "8f", 0.0429, 0.2416, 0.4817], ["Ca", "8f", 0.2089, 0.4225, 0.7849], ["Rh", "4e", 0, 0.9389, 0.25], ["Rh", "8f", 0.2193, 0.0929, 0.9365]], "relaxed_in": "r²SCAN", "starting_structure": "a calculated one from the Open Quantum Materials Database"}, "ground_state": {"method": "r²SCAN", "program": "dft", "energy_above_hull_meV_per_atom": 20, "magnetic_order": "none"}, "notes_on_the_results": {"notes": ["At Rh1 and Rh2, a coarser mesh of k-points may change the gradient by up to a quarter, or by 0.04 × 10²¹ V/m² where it is small."]}, "run_times": {"this_property": ["r²SCAN single point with electric field gradients, 2 runs (14 atoms): 16 s (288 k-points) and 24 s (605 k-points) on 16 vCPUs (AMD EPYC)."]}}